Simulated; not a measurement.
{"material": "amorphous Hf₅₅Y₃₃Mg₁₂ oxide", "family": "amorphous high-κ oxides", "design": {"base": "Hf", "second": "Y", "second_percent": 33, "third": "Mg", "third_percent": 12, "fourth": null, "fourth_percent": 0, "nitrogen": 0}, "nominal_atomic_percent": {"Hf": 20.26, "Mg": 4.42, "O": 63.17, "Y": 12.15}, "method": "The learned potential PET-MAD-S 1.6 cooled 6 melts of about 99 atoms (starting temperature 4100 to 4500 K) at 90 to 300 K/ps, with its pressure corrected to DFT's, to 45% of their starting temperature, and then to 300 K in a few ps. r²SCAN+rVV10 then relaxed each glass's atoms and volume at 0 K. Springs kept the hot anions from pairing. So fast a quench leaves more disorder than a real glass has, and the composition may really crystallise or unmix. VASP then calculated the cells in r²SCAN+rVV10 at one k-point, without spin. A cell counts as relaxed if no force is over 0.15 eV/Å. A learned potential proposes how the ions follow a strain or a field, and directions in which it slides are pinned. That can leave one cell's modulus a fifth too high. The moduli are Voigt's averages, an upper bound. Neighbours are counted within 1.32 times the cation's usual distance to its three nearest anions, and their means are over the cations. The mean bond length averages each kind of bond's median. The formation energy is from the elements' crystals and molecules, whose runs had their own cutoff and k-meshes, with no correction. The electrons' responses are plain r²SCAN's. The spectrum is of independent electrons on a finer mesh, with the empty bands raised by HSE06's shift. Tauc's line is fitted where α is 30,000 to 200,000 per cm, and no gap is given where it ends well below the cells' lowest transitions. The index is at 633 nm, from ε∞ in a finite field, with that spectrum's dispersion.", "check_against_measurements": {"summary": "Against measurements on dense films and bulk glasses of oxides and oxynitrides, this method's mean error, and its root-mean-square error in a change, were: density 1% low and 5% (45 cases); Young's modulus 18% low and 21% (29 cases); index 1% high and 3% (34 cases); dielectric constant κ 3% low and 37% (76 cases); Tauc gap 13% low and 23% (31 cases, and 1 with no value). Over amorphous materials of all sorts, they were 1% high and 2% for 50 bond lengths, and 1% high and 13% for 53 coordination numbers. No formation energy or thermal conductivity was compared.", "properties": {"density": {"bar": "met", "least_change_taken_as_resolved": "12%"}, "Young's modulus": {"bar": "missed, with an error in a change of 21% (23% among films), against a bar of 11% and 64% for predicting no change", "least_change_taken_as_resolved": "26%"}, "refractive index": {"bar": "missed, with an error in a change of 4.1% among films, against a bar of 3.5% and 19% for predicting no change", "least_change_taken_as_resolved": "7%"}, "dielectric constant κ": {"bar": "missed, with an error in a change of 37% (45% among films), against a bar of 15% and 90% for predicting no change", "least_change_taken_as_resolved": "57%"}, "Tauc gap": {"bar": "missed, with an error in a change of 23%, against a bar of 9% and 39% for predicting no change", "least_change_taken_as_resolved": "26%"}, "mean bond length": {"bar": "missed, with an error in a change of 2.7% among films, against a bar of 2% and 22% for predicting no change", "least_change_taken_as_resolved": "4%"}, "mean coordination number": {"bar": "missed, with an error in a change of 13% (15% among films), against a bar of 10% and 69% for predicting no change", "least_change_taken_as_resolved": "17%"}}}, "density_g_per_cm3": {"mean": 7.498, "standard_error": 0.067, "cells": 6}, "youngs_modulus_gpa": {"mean": 134.233, "standard_error": 7.503, "cells": 6}, "refractive_index": {"mean": 2.022, "standard_error": 0.013, "cells": 4}, "static_dielectric_constant": {"mean": 19.204, "standard_error": 1.2, "cells": 4}, "tauc_gap_ev": {"mean": 5.49, "standard_error": 0.045, "cells": 4}, "mean_coordination": {"mean": 6.234, "standard_error": 0.051, "cells": 6}, "mean_bond_length_angstrom": {"mean": 2.166, "standard_error": 0.004, "cells": 6}, "formation_energy_ev_per_atom": {"mean": -3.708, "standard_error": 0.006, "cells": 6}, "reuss_lower_bound_on_youngs_modulus_gpa": 120.285, "neighbours": {"Hf": {"O": {"number": 6.217, "median_distance_angstrom": 2.1}}, "Mg": {"O": {"number": 4.923, "median_distance_angstrom": 2.021}}, "O": {"Hf": {"number": 1.995, "median_distance_angstrom": 2.1}, "Mg": {"number": 0.342, "median_distance_angstrom": 2.021}, "Y": {"number": 1.297, "median_distance_angstrom": 2.306}}, "Y": {"O": {"number": 6.736, "median_distance_angstrom": 2.306}}}, "spectrum": {"note": "Near and below the gap it includes the defect states that so fast a quench leaves.", "photon_energy_ev": [4.5, 5.0, 5.5, 6.0, 6.5, 7.0, 7.5, 8.0, 8.5], "epsilon_2": [0.0, 0.0, 0.049, 0.323, 1.129, 2.408, 3.69, 4.671, 5.191]}, "notes_on_the_results": {"remarks": ["1 of the 6 melts showed Bragg peaks at first, and ended amorphous only when cooled again, faster.", "HSE06's highest filled and lowest empty levels at Γ, which may be a defect's, lie 5.14, 5.51, 5.30, 5.18 eV apart in the cells. It puts the six levels on each side of the gap 1.08 eV further apart, on average, than r²SCAN does.", "Tauc's line is fitted to the cells' mean r²SCAN spectrum of independent electrons, raised by that much, where α is 30,000 to 200,000 cm⁻¹. α first reaches 10,000 cm⁻¹ at 5.60 eV and 100,000 cm⁻¹ at 6.35 eV.", "The cells' own indices are 2.006, 2.059, 2.007, 2.015, and those cells' mean density is 7.545 g/cm³."]}, "run_times": ["melt and quench on the learned potential PET-MAD-S 1.6 (with VASP's single points, to correct its pressure), 6 runs (98 to 100 atoms): 3,654 to 7,067 s each on 4 vCPUs (Intel Xeon).", "r²SCAN+rVV10 relaxation in VASP, 6 runs (98 to 100 atoms): 293 to 1,180 s each on 16 vCPUs (AMD EPYC, Intel Xeon).", "r²SCAN response to a field in VASP, 4 runs (98 to 100 atoms): 2,061 to 2,337 s each on 16 vCPUs (AMD EPYC).", "r²SCAN+rVV10 force constants in VASP, 4 runs (98 to 100 atoms): 580 to 1,168 s each on 16 vCPUs (AMD EPYC, Intel Xeon).", "r²SCAN+rVV10 elastic constants in VASP, 6 runs (98 to 100 atoms): 1,089 to 1,290 s each on 16 vCPUs (AMD EPYC, Intel Xeon).", "HSE06 levels in VASP, 4 runs (98 to 100 atoms): 182 to 310 s each on 16 vCPUs (AMD EPYC, Intel Xeon).", "r²SCAN optical spectrum in VASP, 4 runs (98 to 100 atoms): 737 to 1,027 s each on 16 vCPUs (AMD EPYC, Intel Xeon)."]}